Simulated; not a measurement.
{"formula": "NiRhGe2", "space_group": "Pmc2_1", "property": "Bader charges", "method": {"name": "r²SCAN, with Bader's analysis of the density", "program": "our DFT code", "known_error": "In our tests on over 100 crystals, our DFT code's and VASP's mean charges of an element differed by 0.01 e in the median, and by about 0.3 e at most, in perchlorates, where our DFT code's match a calculation with all the electrons."}, "notes": ["Sites are numbered by element in the order of the structure's list, and are given only where an element's atoms differ by 0.05 e or more.", "A Bader charge is not an oxidation state: in a salt it's usually smaller, and in an alloy it also counts how the atoms share the space.", "Our own script averages the atoms' charges, and gives any maximum of the density on a bond between two like atoms of a non-metal or metalloid to those atoms.", "Electrons between the atoms, as in an electride, count as an atom's unless the density has a maximum there."], "values": {"mean_charges_e": {"Ni": -0.13, "Rh": -0.44, "Ge": 0.29}, "charges_of_unlike_sites_e": {"Ge1": 0.33, "Ge2": 0.24}, "mean_basin_volumes_Å3": {"Ni": 12.1, "Rh": 16.3, "Ge": 14.2}}, "structure": {"cell": {"a": 3.37, "b": 6.106, "c": 5.529}, "sites": [["Ni", "2a", 0, 0.0514, 0], ["Rh", "2b", 0.5, 0.4401, 0.0053], ["Ge", "2a", 0, 0.3162, 0.3136], ["Ge", "2b", 0.5, 0.1665, 0.6901]], "relaxed_in": "r²SCAN", "starting_structure": "a calculated one from the Open Quantum Materials Database"}, "ground_state": {"method": "r²SCAN", "program": "our DFT code", "energy_above_hull_meV_per_atom": 0, "magnetic_order": "none"}, "run_times": {"this_property": ["Our DFT code, r²SCAN single point with Bader charges (8 atoms, 770 k-points): 79 s on 4 vCPUs (AMD EPYC)."]}}